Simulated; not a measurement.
{"formula": "ZnS", "space_group": "P3m1", "property": "relaxed structure and formation energy", "method": {"name": "r²SCAN", "program": "dft", "known_error": "On compounds other than oxides and halides in our tests, it missed measured formation enthalpies by 0.06 eV per atom and volumes by 1.6% on average. Its competing phases and elements may have used any of our builds. Put on one zero, their energies agreed within 0.13 meV per atom in nine of ten, but about one magnetic run in fifty ended in another state."}, "notes": ["A learned potential took the relaxation's first steps, and DFT finished it. No distortion of lower symmetry was looked for, except any that an order of spins or orbitals brings, so the crystal may be unstable against one.", "The hull is built from a list of measured and predicted phases of these elements, in the same method. Most of those were relaxed by a learned potential and then loosely by DFT, which in a few left the potential's cell as it was.", "A label such as Zn1 counts that element's sites, in the structure's order.", "The formation energy is relative to hcp Zn and orthorhombic S₈.", "The gap in r²SCAN is typically 20 to 30% too narrow, by our tests."], "values": {"formation_energy_eV_per_atom": -0.981, "energy_above_hull_meV_per_atom": 0, "cohesive_energy_eV_per_atom": 3.19, "band_gap_eV": 2.72, "gap_is_direct": true, "least_direct_gap_eV": 2.72, "density_g_per_cm3": 4.13, "volume_Å3_per_atom": 19.57, "magnetic_order": "none", "dimensions_of_bonding": 3, "is_polar": true, "nearest_neighbours_Å": {"Zn–S": 2.33}, "neighbours": {"Zn1, Zn2, Zn3, Zn4, Zn5, Zn6, Zn7, Zn8, Zn9, Zn10, Zn11, Zn12, Zn13, Zn14, Zn15, Zn16, Zn17, Zn18, Zn19 and Zn20": "4 S at 2.33 to 2.34 Å [ZnS₄ tetrahedron]", "S1, S2, S3, S4, S5, S6, S7, S8, S9, S10, S11, S12, S13, S14, S15, S16, S17, S18, S19 and S20": "4 Zn at 2.33 to 2.34 Å"}, "shortest_distances_of_other_pairs_Å": {"Zn–Zn": 3.81}, "lowest_mixture_of_other_formulas": [{"formula": "ZnS2", "space_group": "Pa-3", "share_of_atoms": 0.75, "formation_energy_eV_per_atom": -0.51, "structure_is_from": "the Materials Project"}, {"formula": "Zn", "share_of_atoms": 0.25}], "energy_above_that_mixture_meV_per_atom": -598}, "measured": ["Measured at an unlisted temperature: a = 3.820 Å and c = 62.600 Å (Mardix et al., Acta Crystallographica 22, 808, 1967; COD 2310815). The relaxed volume is 1.0% smaller. In the measured cell, the relaxed fractional coordinates put every atom within 0.01 Å of its measured place.", "Measured on ZnS (zincblende, F-43m): band gap 3.68 eV (300 K).", "Measured on ZnS (β, F-43m): band gap 3.54 eV (300 K).", "Measured on ZnS (F-43m): band gap 3.7 eV (295 K, optical transmission).", "Measured on ZnS (β, zincblende, F-43m): band gap 3.84 eV.", "Measured on ZnS (phase not stated): cohesive energy 3.18 eV per atom (printed per chemical bond, four bonds per atom pair).", "Measured on ZnS (phase not stated): cohesive energy 145 kcal/mol (thermochemical cycle).", "Measured on ZnS (phase not stated): cohesive energy 3.18 eV per atom (heats of formation).", "Measured on ZnS (wurtzite, P63mc): density 4.1 g/cm³ (300 K).", "Measured on ZnS (phase not stated): density 4.079 g/cm³ (300 K).", "Measured on ZnS (wurtzite, P63mc): density 4.102 g/cm³.", "Measured on ZnS (phase not stated): formation enthalpy -205.6 kJ/mol (298 K).", "Measured on ZnS (phase not stated): formation enthalpy -206 kJ/mol (298 K).", "Measured on ZnS (zincblende, F-43m): formation enthalpy -205 kJ/mol (298 K).", "Measured: volume 19.78 Å³/atom (diffraction)."], "structure": {"cell": {"a": 3.81, "c": 62.288}, "sites": [["Zn", "1a", 0, 0, 0], ["Zn", "1a", 0, 0, 0.1001], ["Zn", "1a", 0, 0, 0.2001], ["Zn", "1a", 0, 0, 0.3501], ["Zn", "1a", 0, 0, 0.5001], ["Zn", "1a", 0, 0, 0.6501], ["Zn", "1a", 0, 0, 0.8], ["Zn", "1b", "1/3", "2/3", 0.1501], ["Zn", "1b", "1/3", "2/3", 0.3], ["Zn", "1b", "1/3", "2/3", 0.4001], ["Zn", "1b", "1/3", "2/3", 0.6], ["Zn", "1b", "1/3", "2/3", 0.7001], ["Zn", "1b", "1/3", "2/3", 0.85], ["Zn", "1b", "1/3", "2/3", 0.9501], ["Zn", "1c", "2/3", "1/3", 0.05], ["Zn", "1c", "2/3", "1/3", 0.2501], ["Zn", "1c", "2/3", "1/3", 0.45], ["Zn", "1c", "2/3", "1/3", 0.5501], ["Zn", "1c", "2/3", "1/3", 0.7501], ["Zn", "1c", "2/3", "1/3", 0.9], ["S", "1a", 0, 0, 0.0626], ["S", "1a", 0, 0, 0.1627], ["S", "1a", 0, 0, 0.3125], ["S", "1a", 0, 0, 0.4625], ["S", "1a", 0, 0, 0.6126], ["S", "1a", 0, 0, 0.7626], ["S", "1a", 0, 0, 0.9625], ["S", "1b", "1/3", "2/3", 0.1126], ["S", "1b", "1/3", "2/3", 0.2626], ["S", "1b", "1/3", "2/3", 0.3626], ["S", "1b", "1/3", "2/3", 0.5626], ["S", "1b", "1/3", "2/3", 0.6627], ["S", "1b", "1/3", "2/3", 0.8125], ["S", "1b", "1/3", "2/3", 0.9126], ["S", "1c", "2/3", "1/3", 0.0125], ["S", "1c", "2/3", "1/3", 0.2126], ["S", "1c", "2/3", "1/3", 0.4126], ["S", "1c", "2/3", "1/3", 0.5126], ["S", "1c", "2/3", "1/3", 0.7126], ["S", "1c", "2/3", "1/3", 0.8625]], "relaxed_in": "r²SCAN", "before_relaxation": {"source": "a measured one from the Crystallography Open Database", "space_group": "P3m1", "cell": {"a": 3.82, "c": 62.6}, "sites": [["Zn", "1a", 0, 0, 0], ["Zn", "1a", 0, 0, 0.1], ["Zn", "1a", 0, 0, 0.2], ["Zn", "1a", 0, 0, 0.35], ["Zn", "1a", 0, 0, 0.5], ["Zn", "1a", 0, 0, 0.65], ["Zn", "1a", 0, 0, 0.8], ["Zn", "1b", "1/3", "2/3", 0.15], ["Zn", "1b", "1/3", "2/3", 0.3], ["Zn", "1b", "1/3", "2/3", 0.4], ["Zn", "1b", "1/3", "2/3", 0.6], ["Zn", "1b", "1/3", "2/3", 0.7], ["Zn", "1b", "1/3", "2/3", 0.85], ["Zn", "1b", "1/3", "2/3", 0.95], ["Zn", "1c", "2/3", "1/3", 0.05], ["Zn", "1c", "2/3", "1/3", 0.25], ["Zn", "1c", "2/3", "1/3", 0.45], ["Zn", "1c", "2/3", "1/3", 0.55], ["Zn", "1c", "2/3", "1/3", 0.75], ["Zn", "1c", "2/3", "1/3", 0.9], ["S", "1a", 0, 0, 0.0625], ["S", "1a", 0, 0, 0.1625], ["S", "1a", 0, 0, 0.3125], ["S", "1a", 0, 0, 0.4625], ["S", "1a", 0, 0, 0.6125], ["S", "1a", 0, 0, 0.7625], ["S", "1a", 0, 0, 0.9625], ["S", "1b", "1/3", "2/3", 0.1125], ["S", "1b", "1/3", "2/3", 0.2625], ["S", "1b", "1/3", "2/3", 0.3625], ["S", "1b", "1/3", "2/3", 0.5625], ["S", "1b", "1/3", "2/3", 0.6625], ["S", "1b", "1/3", "2/3", 0.8125], ["S", "1b", "1/3", "2/3", 0.9125], ["S", "1c", "2/3", "1/3", 0.0125], ["S", "1c", "2/3", "1/3", 0.2125], ["S", "1c", "2/3", "1/3", 0.4125], ["S", "1c", "2/3", "1/3", 0.5125], ["S", "1c", "2/3", "1/3", 0.7125], ["S", "1c", "2/3", "1/3", 0.8625]]}}, "notes_on_the_results": {"notes": ["Through its 4 S, each Zn shares corners with 12 Zn (Zn–S–Zn 109 to 110°).", "Another structure of this formula, a measured one (COD 9000107) in space group F-43m, lies 1 meV per atom below the crystal, which counts as a tie, and has nearly the same volume.", "No moments survive from a start with parallel spins.", "The band gap is direct, at Γ."]}, "run_times": {"relaxation_and_ground_state": ["The learned potential PET-MAD, first guess at the structure, which DFT may not use (40 atoms): 12 s on 4 vCPUs (AMD EPYC).", "r²SCAN single point (40 atoms, 36 k-points, spin-polarised): 48 s on 4 vCPUs (Intel Xeon 6975P-C).", "r²SCAN single point (40 atoms, 100 k-points): 37 s on 16 vCPUs (AMD EPYC).", "r²SCAN relaxation (40 atoms, 36 k-points, 4 steps): 48 s on 4 vCPUs (Intel Xeon 6975P-C).", "r²SCAN single point with band energies, 2 runs (40 atoms, 36 k-points): 41 s (bands at 8 k-points) and 1.8 min (bands at 28 k-points) on 4 vCPUs.", "Together these used 27 vCPU-minutes."]}}